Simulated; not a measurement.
{"formula": "UO(AsO4)", "space_group": "C2/c", "property": "relaxed structure and formation energy", "method": {"name": "r²SCAN+U (U = 1 eV on uranium)", "program": "dft", "known_error": "On oxides and halides of Ce and uranium in our tests, it missed measured formation enthalpies by 0.04 eV per atom on average."}, "notes": ["The values with spin–orbit coupling rest on a further run, with no atom moved and the spins started along c. All the others leave it out.", "The hull is built from a list of measured and predicted phases of these elements, in the same method. Most of those were relaxed by a learned potential and then loosely by DFT, which in a few left the potential's cell as it was.", "The energies of the metals with a U, and of O₂, F₂ and Cl₂, each have a shift that is fitted to measured formation enthalpies.", "A label such as O1 counts that element's sites, in the structure's order.", "The moments on uranium are the spins alone, without the orbital moment, which opposes the spin and is usually as large or larger. The real moments on uranium, and their order, may be quite different, or they may vanish.", "Uranium has no stable isotope, so this crystal is radioactive.", "The formation energy isn't corrected for spin–orbit coupling.", "In our tests on UO₂, CeO₂ and CeF₃, the gap in r²SCAN+U was about 1 to 3 eV too narrow (against the measured gaps in Chen and Kaltsoyannis, J. Phys. Chem. C 126, 11426, 2022; Lukens et al., Chemical Science, 2023; and Itoh et al., Journal of Luminescence, 2009).", "With spin–orbit coupling a gap in r²SCAN+U is usually too narrow, so it needn't be nearer the real one than the gap without.", "r²SCAN+U can choose the wrong magnetic order, or give one to a crystal that really has none."], "caution": "Some of these results are doubtful; see the notes after them.", "structure": {"cell": {"a": 8.245, "b": 7.918, "c": 8.05, "beta": 120.02}, "sites": [["U", "4a", 0, 0, 0], ["As", "4e", 0, 0.3873, 0.25], ["O", "4e", 0, 0.9402, 0.25], ["O", "8f", -0.0119, 0.2644, 0.0724], ["O", "8f", 0.1923, 0.5082, 0.3393]], "relaxed_in": "r²SCAN+U (U = 1 eV on uranium)", "before_relaxation": {"source": "a calculated one from the Alexandria database", "space_group": "C2/c", "cell": {"a": 8.234, "b": 8.324, "c": 8.108, "beta": 119.24}, "sites": [["U", "4a", 0, 0, 0], ["As", "4e", 0, 0.3723, 0.25], ["O", "4e", 0, 0.9449, 0.25], ["O", "8f", 0.0009, 0.2528, 0.0768], ["O", "8f", 0.194, 0.4909, 0.3475]]}}, "values": {"formation_energy_eV_per_atom": -2.474, "energy_above_hull_meV_per_atom": 0, "band_gap_eV": 2.34, "gap_is_direct": true, "least_direct_gap_eV": 2.34, "density_g_per_cm3": 5.74, "volume_Å3_per_atom": 16.25, "magnetic_order": "antiferromagnetic", "kind_of_order_is_decided_in_this_method": true, "net_moment_μB_per_formula_unit": 0.0, "band_gap_with_spin_orbit_eV": 2.09, "dimensions_of_bonding": 3, "is_polar": false, "nearest_neighbours_Å": {"As–O": 1.68, "U–O": 2.07}, "neighbours": {"U": "6 O (2 at 2.07, 2 at 2.19 and 2 at 2.20 Å) [UO₆ octahedron, angles 86 to 94°]", "As": "4 O (2 at 1.68 and 2 at 1.69 Å) [AsO₄ tetrahedron]", "O1": "2 U at 2.07 Å (154° apart)", "O2": "1 As at 1.69 Å and 1 U at 2.19 Å", "O3": "1 As at 1.68 Å and 1 U at 2.20 Å"}, "lowest_mixture_of_other_formulas": [{"formula": "U2O3(AsO4)2", "space_group": "I4/mmm", "share_of_atoms": 0.536, "formation_energy_eV_per_atom": -2.321, "structure_is_from": "our own calculations"}, {"formula": "U2O(AsO4)2", "space_group": "Cmce", "share_of_atoms": 0.464, "formation_energy_eV_per_atom": -2.499, "structure_is_by_analogy": true}], "energy_above_that_mixture_meV_per_atom": -70}, "notes_on_the_results": {"notes": ["DFT reaches this structure both by itself and after a learned potential has taken the relaxation's first steps. No distortion of lower symmetry was looked for, except any that an order of spins or orbitals brings, so the crystal may be unstable against one.", "Through its 6 O, U shares corners with 2 U (U–O–U 154°) and 4 As. Through its 4 O, As shares corners with 4 U.", "The formation energy is relative to uranium's fitted energy, black As (not its usual form) and O₂'s fitted energy.", "Learned potentials relaxed some other structures of this formula and put them higher, and DFT didn't calculate them, so one may still be lower.", "Occupations of the f shells' natural orbitals, out of 1 for each spin, with U = 1 eV on uranium: U, majority 0.99, 0.29, 0.18, 0.17, 0.09, 0.08, 0.06 and minority 0.21, 0.14, 0.13, 0.09, 0.08, 0.06, 0.00. These 5f orbitals are found without spin–orbit coupling, which would mix them, so the real states are combinations of them.", "The electrons with a U may settle in several states, and this is the lowest that a search found in this cell.", "The band gap is direct, at the zone-boundary point k = (0, 1, 0). The valence bands are as high at the zone-boundary point k = (0.5, 0.5, 0), to within 0.01 eV. Here k is in the reciprocal axes of the conventional cell."]}, "run_times": {"relaxation_and_ground_state": ["The learned potential PET-OMat, first guess at the structure, which DFT may not use (14 atoms): 8 s on 4 vCPUs (AMD EPYC).", "r²SCAN+U single point, 13 runs (14 atoms): from 14 s (45 k-points, light settings) to 60 s (32 k-points, spin-polarised, light settings) on 4 vCPUs, summing to 8.6 min.", "r²SCAN+U single point, 8 runs (spin-polarised): from 29 s (28 atoms, 24 k-points, light settings) to 2.0 min (14 atoms, 180 k-points) on 16 vCPUs (Intel Xeon), summing to 7.2 min.", "r²SCAN+U search for the lowest filling of the orbitals, 3 runs (14 atoms, spin-polarised, light settings): from 37 s to 2.0 min (both of those: 12 k-points) on 4 vCPUs (Intel Xeon), summing to 4.2 min.", "r²SCAN+U relaxation, 3 runs (14 atoms, spin-polarised): from 49 s (45 k-points, 2 steps) to 1.7 min (36 k-points, 12 steps) on 16 vCPUs (Intel Xeon), summing to 3.6 min.", "r²SCAN+U single point with band energies, 4 runs (14 atoms, spin-polarised): from 22 s (32 k-points, bands at 16 k-points) to 2.0 min (180 k-points, bands at 187 k-points) on 16 vCPUs (Intel Xeon), summing to 4.8 min.", "r²SCAN+U+SOC single point with band energies, 2 runs (14 atoms, 32 k-points): 82 s (bands at 16 k-points) and 6.2 min (with a search for the band edges over many further k-points) on 16 vCPUs (Intel Xeon).", "Together these used 7.0 vCPU-hours."]}}